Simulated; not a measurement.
{"subject": "Diffusion of one Os adatom on W(100)", "series": ["Adatoms on W(100), in which the adatom changes", "Os adatoms on metals' bcc (100) faces, in which the substrate's metal changes"], "substrate": "The cell has W₉₆ and one adatom, in 12.65 × 12.65 Å at 90°, and is 23.4 Å high. It was cut from the bcc crystal (a = 3.162 Å in r²SCAN+rVV10), and its lowest 32 atoms are held. The clean slab was relaxed in each semilocal method, also from one random shake, after which it distorted by up to 0.27 Å in r²SCAN+rVV10 (which lowers the cell by 1.60 eV). Each method keeps its own lowest structure, and the others' began from r²SCAN+rVV10's. No other reconstruction was tried, whatever the real face does.", "method": {"r²SCAN+rVV10": "Plane-wave PAW in the DFT code, with a cutoff of 570 eV (the middle of a smooth one), 3 × 3 k-points centred on Γ, Gaussian smearing of 0.15 eV extrapolated to zero, and a dipole correction. Spin is collinear, with a free moment. Each site and saddle is converged to 0.03 eV/Å on DFT's own forces, and each saddle's DFT curvature along its path is negative or nearly zero, unless a doubt says otherwise. Forces had an SCF tolerance of 1e-6 eV an atom, which is looser than the default. Each energy had the default, and the program's search for lower electronic states. In a magnetic slab that search keeps the order of the slab's moments.", "PBEsol": "Converged in the same way at its own lattice constant (-0.2%), with a cutoff of 420 eV. Its points began at r²SCAN+rVV10's, and it had no search of its own for other sites or paths.", "RPBE": "Converged in the same way at its own lattice constant (+1.1%), with a cutoff of 420 eV. Its points began at r²SCAN+rVV10's, and it had no search of its own for other sites or paths. It also repeated the top of a rival route, which isn't printed. That is the higher in r²SCAN+rVV10, but the lower here, and so gives this method's barrier.", "search": "The learned potential PET-MAD-S v1.6.0, corrected to this case's 44 r²SCAN+rVV10 points, proposed the structures. From 9 unlike places it found 1 site and traced 4 paths between sites, and 5 exchanges with one surface atom, of which DFT followed the lowest if it came within about 0.6 eV of the hops. Every energy here is DFT's, but which sites a saddle joins, and the stability of each point in other directions, rest on that corrected potential.", "left_out": "The energies have no zero-point or thermal part, and no spin–orbit coupling. The cell is neutral, and the surface has no defects but those named."}, "known_errors": ["Against 87 measured barriers on flat faces, mostly of metals, r²SCAN+rVV10's median error is 26% (0.08 eV), more often too high than too low, which misses our mark of 20%. Between cases that share an adatom or a substrate and differ by over 0.1 eV, it has the right order in 169 of 186 pairs, with a mean error of 47% of the mean difference. The measurements have errors too, and those of different laboratories sometimes differ severalfold. On the 67 that all three have, the median errors are 25% in r²SCAN+rVV10, 26% in PBEsol and 19% in RPBE.", "Against 26 measured adsorption energies of metal atoms, nearly all on metals, r²SCAN+rVV10's median error is 26% (0.53 eV; always guessing the measured median gives 15%), and it binds too strongly in 21. That misses our mark of 10%.", "A harder search from other starts, begun on another potential, was made for 24 random cases of this sort. It changed none of 31 barriers by over 0.03 eV, and 2 more had a value in only one of the searches. Rearranged structures are only met by chance, and it met one over 0.1 eV below the usual search's lowest in 1 of those cases. In one its lowest site was 1.6 eV (20%) higher.", "In 15 random cases on flat metals, two more layers with a finer k-mesh and more vacuum changed barriers by a mean of 0.01 eV (2% of their mean size) and at most 0.03 eV, and adsorption energies by a mean of 0.04 eV (1% or less of their mean size) and at most 0.14 eV. In 1 case the larger cell gave no barrier. In one more the two cells' lowest sites were unlike structures, 2.8 eV apart.", "In 11 random cases on flat metals, a wider cell changed barriers by a mean of 0.01 eV (3% of their mean size) and at most 0.07 eV, and adsorption energies by a mean of 0.04 eV (1% of their mean size) and at most 0.11 eV. In one more the two cells' lowest sites were unlike structures, 1.1 eV apart."], "meanings": "An adsorption energy is from the clean slab and the free atom, and is negative where the atom binds. A barrier for hopping is the highest saddle on the lowest route that was found from the adatom's lowest site to a copy of it, less that site's energy. A structure counts as rearranged, and not as a site, if an atom of the slab has left its place, or if the adatom lies over 2 Å below where it would touch the slab from above (by covalent radii). In an exchange the adatom takes a surface atom's place, and that atom becomes the adatom. Its barrier also counts from the lowest site.", "doubts": ["Some of these results are doubtful; see the notes after them."], "energies_eV": {"barrier for hopping, in the easiest direction": {"r²SCAN+rVV10": 1.904, "PBEsol": 2.014, "RPBE": 1.672}, "barrier for hopping, in any other direction": {"r²SCAN+rVV10": 2.068, "PBEsol": 2.014, "RPBE": 1.766}, "barrier for exchange with a surface atom": {"r²SCAN+rVV10": 1.813, "PBEsol": 1.68, "RPBE": 1.701}, "adsorption energy": {"r²SCAN+rVV10": -8.397, "PBEsol": -9.305, "RPBE": -7.605}}, "agreement_between_methods": ["The barrier for hopping spans 0.342 eV among these 3 methods, or 18% of their mean size.", "The adsorption energy spans 1.700 eV among these 3 methods, or 20% of their mean size.", "Of the easiest hop and exchange, the easiest hop is lower in RPBE, while exchange is lower in r²SCAN+rVV10 and PBEsol.", "They agree on the sign of each energy that more than one of them gives."], "rates_per_second": {"about": "At 25, 100, 250 and 400 °C, for crossing one copy of that saddle from the site that its barrier counts from, by transition-state theory with no tunnelling or recrossing. Every method takes r²SCAN+rVV10's prefactors, which treat the adatom alone, on a held slab, as a quantum harmonic oscillator. The prefactors haven't been checked against measurements, and an error of 0.1 eV in a barrier changes a rate 49-fold at 25 °C and 5.6-fold at 400 °C.", "hopping, in the easiest direction": {"prefactor": "1.9e12, 1.9e12, 1.9e12, 1.9e12 (from vibrations of 2.8, 3.0 and 4.1 THz at the site, and 3.3 and 5.4 THz across the saddle)", "r²SCAN+rVV10": "1.3e-20, 3.7e-14, 8.9e-7, 1.1e-2", "PBEsol": "1.8e-22, 1.2e-15, 7.7e-8, 1.6e-3", "RPBE": "1.1e-16, 5.1e-11, 1.5e-4, 5.9e-1", "fastest_over_slowest": "6.0e5, 4.2e4, 2.0e3, 3.6e2"}, "hopping, in any other direction": {"prefactor": "1.6e12, 1.6e12, 1.6e12, 1.7e12 (from vibrations of 2.8, 3.0 and 4.1 THz at the site, and 4.0 and 5.2 THz across the saddle)", "r²SCAN+rVV10": "1.8e-23, 1.9e-16, 2.0e-8, 5.4e-4", "PBEsol": "1.5e-22, 1.0e-15, 6.5e-8, 1.4e-3", "RPBE": "2.3e-18, 2.3e-12, 1.6e-5, 9.9e-2", "fastest_over_slowest": "1.3e5, 1.2e4, 8.1e2, 1.8e2"}, "exchange with a surface atom": {"prefactor": "1.9e12, 1.9e12, 1.9e12, 1.9e12 (assumed to be that for hopping in the easiest direction, so these rates may be tenfold off or more)", "r²SCAN+rVV10": "4.4e-19, 6.3e-13, 6.7e-6, 5.2e-2", "PBEsol": "7.8e-17, 4.0e-11, 1.3e-4, 5.2e-1", "RPBE": "3.4e-17, 2.1e-11, 8.0e-5, 3.6e-1", "fastest_over_slowest": "1.8e2, 63, 19, 9.9"}}, "routes_in_r²SCAN+rVV10": {"barrier for hopping, in the easiest direction": "On the corrected potential the route has 2 moves, of 3.1 and 3.1 Å, and advances by (3.2, 3.2) Å.", "barrier for hopping, in any other direction": "On the corrected potential the route has 2 moves, of 3.2 and 3.1 Å, and advances by (6.3, 0.0) Å.", "barrier for exchange with a surface atom": "On the corrected potential the W atom that is pushed out ends 4.4 Å from where the adatom was."}, "sites_and_saddles_in_r²SCAN+rVV10": {"lowest site": {"place": "0.2 Å from a fourfold hollow", "nearest_neighbours_A": "1 W at 2.51, 2 W at 2.56, 1 W at 2.64, 1 W at 2.78", "height_over_the_clean_slab's_outermost_atom_A": 1.25, "most_displaced_atom_of_the_slab": "W, by 0.17 Å", "adatom's_Bader_charge_e": -1.07, "adatom's_Hirshfeld_moment_muB": 0.09, "cell's_moment_muB": 0.29, "change_in_the_work_function_eV": -0.02, "atoms_around_the_adatom_A": "Os 0.00 0.00 0.00; W -1.54 1.54 -1.24; W 1.47 1.70 -1.23; W -1.70 -1.47 -1.23; W 1.66 -1.66 -1.21; W -0.02 0.02 -2.78; W 3.11 0.07 -2.74; W -0.07 -3.11 -2.74; W -0.04 3.19 -2.70; W -3.19 0.04 -2.70"}, "saddle of the hop in the easiest direction": {"energy_over_the_lowest_site_eV": 1.904, "place": "a bridge", "nearest_neighbours_A": "2 W at 2.36", "height_over_the_clean_slab's_outermost_atom_A": 1.9, "most_displaced_atom_of_the_slab": "W, by 0.29 Å", "adatom's_Bader_charge_e": -0.73, "adatom's_Hirshfeld_moment_muB": 0.79, "cell's_moment_muB": 0.75, "change_in_the_work_function_eV": -0.13, "adatom's_rough_share_of_the_motion_along_the_path": 0.95, "atoms_around_the_adatom_A": "Os 0.00 0.00 0.00; W -0.09 1.52 -1.81; W 0.09 -1.52 -1.81; W 2.81 -1.42 -1.86; W -2.81 1.42 -1.86; W 1.58 0.02 -3.47; W -1.58 -0.02 -3.47; W 3.26 1.38 -1.90; W -3.26 -1.38 -1.90"}, "saddle of the hop in another direction": {"energy_over_the_lowest_site_eV": 2.068, "nearest_neighbours_A": "2 W at 2.37, 2 W at 2.60", "height_over_the_clean_slab's_outermost_atom_A": 0.75, "most_displaced_atom_of_the_slab": "W, by 0.95 Å, with its neighbours 1 Os at 2.37, 1 W at 2.52, 1 W at 2.58, 1 W at 2.67, 1 W at 2.87 Å", "adatom's_Bader_charge_e": -1.01, "adatom's_Hirshfeld_moment_muB": -0.04, "cell's_moment_muB": 12.71, "change_in_the_work_function_eV": 0.15, "adatom's_rough_share_of_the_motion_along_the_path": 0.79, "atoms_around_the_adatom_A": "Os 0.00 0.00 0.00; W -2.31 -0.06 -0.55; W 2.31 0.07 -0.54; W 0.00 -1.51 -2.12; W -0.01 1.52 -2.12; W 1.66 2.86 -0.72; W -1.67 -2.86 -0.72; W 1.69 -3.27 -0.76; W -1.70 3.28 -0.76; W 1.58 0.02 -3.80; W -1.59 -0.01 -3.80"}, "saddle of the exchange": {"energy_over_the_lowest_site_eV": 1.813, "nearest_neighbours_A": "1 W at 2.46, 1 W at 2.51, 1 W at 2.58, 1 W at 2.60, 1 W at 2.91", "height_over_the_clean_slab's_outermost_atom_A": 0.53, "most_displaced_atom_of_the_slab": "W, by 1.67 Å, with its neighbours 1 W at 2.45, 1 Os at 2.51, 1 W at 2.60, 1 W at 2.68 Å", "adatom's_Bader_charge_e": -0.94, "adatom's_Hirshfeld_moment_muB": 0.01, "cell's_moment_muB": 0.62, "change_in_the_work_function_eV": 0.12, "adatom's_rough_share_of_the_motion_along_the_path": 0.56, "atoms_around_the_adatom_A": "Os 0.00 0.00 0.00; W 1.04 0.76 -2.10; W -1.61 -1.91 0.19; W 2.43 -0.71 -0.50; W -0.72 2.45 -0.48; W -2.07 0.64 -1.94; W 0.94 -2.41 -1.91; W 2.79 2.14 -0.54; W -0.55 -0.88 -3.62; W -2.19 -2.49 -2.13; W -3.91 -0.70 -0.47; W -3.52 2.10 -0.53"}, "end of the exchange": {"nearest_neighbours_A": "1 W at 2.53, 1 W at 2.58, 1 W at 2.64, 1 W at 2.69, 1 W at 2.73, 1 W at 2.89, 1 W at 2.97, 1 W at 3.03", "height_over_the_clean_slab's_outermost_atom_A": -0.06, "most_displaced_atom_of_the_slab": "W, by 2.56 Å, with its neighbours 1 Os at 2.53, 1 W at 2.54, 1 W at 2.59, 1 W at 2.65, 1 W at 2.94 Å", "place": "in the place of the atom that it pushed out", "adatom's_Bader_charge_e": -0.92, "adatom's_Hirshfeld_moment_muB": -0.01, "cell's_moment_muB": 12.44, "change_in_the_work_function_eV": -0.32, "atoms_around_the_adatom_A": "Os 0.00 0.00 0.00; W -1.53 -1.39 1.45; W 1.58 -1.48 -1.41; W -1.61 -1.49 -1.48; W -1.56 1.67 -1.41; W 1.55 1.74 -1.42; W 2.88 0.24 0.07; W -0.10 -2.96 0.06; W 0.00 0.11 -3.03; W -3.16 0.08 0.07; W -0.15 3.41 0.04"}}, "clean_surface": {"work_function_eV": {"r²SCAN+rVV10": 4.43, "PBEsol": 4.42, "RPBE": 4.17}, "top_layer's_d_band_centre_from_the_Fermi_level_eV": {"r²SCAN+rVV10": {"W": 0.11}}, "largest_Hirshfeld_moment_of_an_atom_muB": {"r²SCAN+rVV10": 0.46, "PBEsol": 0.0, "RPBE": 0.0}}, "free_atom": {"moment_muB": {"r²SCAN+rVV10": 4.0, "PBEsol": 4.0, "RPBE": 4.0}}, "notes_on_the_results": {"doubts": ["For the clean slab, the program warned in r²SCAN+rVV10 that a lower electronic state was seen but not reached.", "The clean slab is magnetic in r²SCAN+rVV10 (up to 0.46 μB on an atom), but not in PBEsol and RPBE. That magnetism may be an error of the functional, which its values then carry."]}, "run_times": ["r²SCAN+rVV10 relaxation of a bulk metal in the DFT code (1 atoms): 9 s on 8 vCPUs (AMD EPYC).", "r²SCAN+rVV10 relaxation of a clean slab (96 atoms): 1,709 s on 16 vCPUs (AMD EPYC).", "search for sites and paths on the learned potential PET-MAD-S v1.6.0 (97 atoms): 209 s on 8 vCPUs (Intel Xeon).", "r²SCAN+rVV10 single points that steer the search in the DFT code, 8 runs (97 atoms): 17 to 174 s each on one H100.", "search for sites and paths on the learned potential PET-MAD-S v1.6.0, corrected to the DFT points so far, 8 runs (97 atoms): 276 to 446 s each on 8 vCPUs (AMD EPYC, Intel Xeon).", "r²SCAN+rVV10 points that settle a minimum, and its search for lower states, in the DFT code, 2 runs (97 atoms): 93 to 198 s each on one H100.", "r²SCAN+rVV10 points that settle a saddle, and its search for lower states, in the DFT code, 5 runs (97 atoms): 107 to 279 s each on one H100.", "r²SCAN+rVV10 single point of a clean slab, with the search for lower states, in the DFT code (96 atoms): 188 s on one H100.", "r²SCAN+rVV10 states of a free atom in the DFT code (1 atoms): 363 s on 8 vCPUs (AMD EPYC).", "r²SCAN+rVV10 single points for the adatom's vibrations in the DFT code, 4 runs (97 atoms): 72 to 181 s each on one H100.", "PBEsol relaxation of a bulk metal in the DFT code (1 atoms): 8 s on 8 vCPUs (AMD EPYC).", "PBEsol relaxation of a clean slab, 2 runs (96 atoms): 51 to 537 s each on 16 vCPUs (AMD EPYC).", "PBEsol single point of a clean slab, with the search for lower states, in the DFT code (96 atoms): 509 s on 16 vCPUs (AMD EPYC).", "PBEsol states of a free atom in the DFT code (1 atoms): 23 s on 8 vCPUs (AMD EPYC).", "PBEsol points that settle a minimum, and its search for lower states, in the DFT code (97 atoms): 53 s on one H100.", "PBEsol points that settle a saddle, and its search for lower states, in the DFT code, 4 runs (97 atoms): 54 to 122 s each on one H100.", "RPBE relaxation of a bulk metal in the DFT code (1 atoms): 7 s on 8 vCPUs (AMD EPYC).", "RPBE relaxation of a clean slab, 2 runs (96 atoms): 40 to 506 s each on 16 vCPUs (AMD EPYC).", "RPBE single point of a clean slab, with the search for lower states, in the DFT code (96 atoms): 444 s on 16 vCPUs (AMD EPYC).", "RPBE states of a free atom in the DFT code (1 atoms): 55 s on 8 vCPUs (AMD EPYC).", "RPBE points that settle a minimum, and its search for lower states, in the DFT code (97 atoms): 53 s on one H100.", "RPBE points that settle a saddle, and its search for lower states, in the DFT code, 4 runs (97 atoms): 58 to 85 s each on one H100."]}